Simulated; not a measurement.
{"formula": "Ba2Au5Ge2", "space_group": "P4/mmm", "property": "optical response and colour of a metal", "method": {"name": "r²SCAN", "program": "dft", "known_error": "In our tests on 21 metals, its reflectance near 633 nm missed the measured one by 4 percentage points in the median, but by 19 to 28 in copper, TiN and AuAl₂, and in an earlier test by 38 in VN."}, "notes": ["The spectrum is that of independent particles, without local fields or spin–orbit coupling. The free electrons' damping isn't calculated, but taken as 0.1 eV. The transitions between bands are smeared by 0.1 eV, and their lifetimes, which would smooth peaks and dips, are left out.", "r²SCAN puts the filled d bands of Au too high, so any transitions from them begin too low, in a true metal by some tenths of an eV.", "The lowest plasmon is taken as the first energy at which ε₁ rises through zero with an ε₂ under 2, or under 5 if that zero is sharp. The strongest peak of energy loss can lie far higher. Over 8 eV ε₁ often grazes zero, so the plasmon can be many eV wide, and another zero could have counted. Its energy hasn't been tested against measurement."], "values": {"unscreened_plasma_energy_of_free_electrons_eV": 4.51, "least_unscreened_plasma_energy_over_polarisations_eV": 2.49, "polarisation_of_plasmon_and_onset": "across c", "lowest_plasmon_eV": 10.62, "interband_onset_eV": null, "reflectance_percent": {"450 nm": 32, "550 nm": 47, "633 nm": 51, "650 nm": 51}, "permittivity_at_633_nm": {"ε1": -1.0, "ε2": 9.6}, "dip_in_reflectance": {"wavelength_nm": 450, "reflectance_percent": 32}, "interband_ε2": {"0.5 eV": 21, "0.75 eV": 11, "1 eV": 20, "1.25 eV": 15, "1.5 eV": 11, "2 eV": 9.3, "3 eV": 9.7, "5 eV": 5.5}, "plasmonic_quality_−ε1/ε2_at_633_nm": 0.11, "colour_CIELAB": {"L*": 74, "a*": 1, "b*": 17, "C*": 17}, "sunlight_absorbed_by_an_opaque_piece_percent": 48, "daylight_through_a_10_nm_film_percent": 42, "width_of_hyperbolic_range_eV": 0.0, "absorption_of_a_small_sphere_in_water_um2_per_um3": {"400 to 700 nm": 22, "700 to 1350 nm": 6.8}, "mean_interband_ε2_from_800_to_2500_nm": 15}, "structure": {"cell": {"a": 4.978, "c": 9.941}, "sites": [["Ba", "1a", 0, 0, 0], ["Ba", "1b", 0, 0, 0.5], ["Au", "1c", 0.5, 0.5, 0], ["Au", "4i", 0, 0.5, 0.2711], ["Ge", "2h", 0.5, 0.5, 0.2526]], "relaxed_in": "r²SCAN", "starting_structure": "a calculated one from the Alexandria database"}, "ground_state": {"method": "r²SCAN", "program": "dft", "energy_above_hull_meV_per_atom": 105, "magnetic_order": "none"}, "notes_on_the_results": {"notes": ["A reflectance is a flat surface's at normal incidence, and the colour is that of its mirror reflection in daylight. They and ε are means over polarisations. The film is free-standing, and the sunlight is AM1.5G. The sphere is far smaller than the wavelength, and a value for a range is a mean over photon energy. The dip is the lowest clear local minimum from 390 to 750 nm, and its place is only rough.", "The crystal is so anisotropic that the film is calculated from the whole tensor of ε, and not from its mean. The film's value is the daylight that passes through flat grains which are much wider than the wavelength, averaged over all their orientations, for unpolarised light that falls face on. A single crystal 10 nm thick would pass 40 to 46%, depending on its orientation. A film whose grains are far smaller than its thickness would pass 43%, by Bruggeman's effective medium. We haven't tested either model of the grains against a measured film, and grains of a size between them can give a value outside both.", "The free electrons' plasma energy is 4.51 eV (5.2 across c and 2.5 along c). The plasmon is given for light polarised across c, where the crystal conducts best. That polarisation's ε₁ first rises through zero at 2.64 eV, but with an ε₂ of 5.8 that is too damped to count as a plasmon. The lowest zero that is sharp, or has little loss, is the plasmon at 10.62 eV.", "Up to 8 eV, the mean ε₂ of the transitions between bands has local peaks of 20 at 1.0 eV, 12 at 3.6 eV and 5.6 at 5.1 eV. For light polarised across c, the ε₂ of the transitions between bands is already over 1 at 0.3 eV, the lowest energy that is looked at, so no onset is given. A clear window, in which it stays under 1 just above the plasmon, is looked for only where the plasmon lies under 5 eV.", "At 633 nm, by axis, ε is −7.1 + 11i across c and 11 + 6.1i along c. Depending on the polarisation, it reflects 60% across c and 33% along c, a contrast of 27 points.", "Between 0.5 and 5 eV, a small sphere of it in water absorbs with its most prominent peak at 4.34 eV, where its cross-section for each volume is 87 μm² per μm³ and ε is −2.3 + 4.3i for the polarisation that absorbs most. The sphere's plasmon needs ε₁ near −3.5 and a small ε₂.", "From 0.79 eV to 2.63 eV, ε₁ is negative for one polarisation and positive for another, and that is the widest of several such stretches. But to count as hyperbolic it has to be larger in size than ε₂ in both, and no such range is 0.05 eV wide. Within that stretch it comes nearest at 1.32 eV, where ε is −15 + 18i across c and 6.3 + 6.6i along c."]}, "run_times": {"this_property": ["r²SCAN single point with independent-particle optics (9 atoms, 216 k-points, 151 bands, k·p interpolation between the k-points): 1.8 min on 4 vCPUs (Intel Xeon)."]}}